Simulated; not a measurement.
{"material": "amorphous La₀.₇Ta₀.₃O₁.₈ on GaN", "family": "amorphous insulators on GaN and silicon carbide", "design": {"channel": "GaN", "host": "La", "guest": "Ta", "share": 0.3, "nitrogen": 0}, "what": "one cell of amorphous La₀.₇Ta₀.₃O₁.₈", "formula": "La24Ta10O61", "method": "Quenched from the melt with the learned potential PET-MAD, which also gave the vibrations, and relaxed with its cell in r²SCAN (our DFT code). The gap with vibrations is from one snapshot, so its difference from the gap at rest is noisy. A gap is at Γ. It passes over one filled level for every 20 anions, and up to as many empty ones that are spread over fewer than ten atoms. The optical permittivity is from r²SCAN in VASP.", "check_against_measurements": {"summary": "Barriers for holes were compared with 18 photoemission values from three groups, mostly of simple oxides on GaN. A change of insulator within one group's values was 0.63 eV off, against 1.03 eV for predicting no change, but among the metal oxides alone it was hardly better than predicting no change. Barriers for electrons failed the same check (1.6 eV off, no better than no change), and oxynitrides, the interface's own dipole and the other properties are unchecked.", "properties": {"barrier for holes": {"bar": "missed, with an error in a change of 0.63 eV, where 0.5 was allowed and predicting no change gives 1.03", "least_change_taken_as_resolved": "0.65 eV"}}, "failed": {"barrier for electrons": "an error in a change of 1.63 eV, against a bar of 0.50 and 1.60 for predicting no change"}}, "known_limit": "Against 12 measured cases on GaN and SiC, ten of this method's conduction edges were within about 0.8 eV, as often high as low. MgO's was about 3 eV too low, and that of an oxide of Al and Ti 1.5 eV too high. So a change in the barrier for electrons between insulators was no better than predicting none.", "caveats": ["By our own rule, a cell is partly crystallised if its cations' strongest Bragg peak is over half a perfect crystal's. Glassy ones have 0.15 to 0.4 of it, and some lie between.", "The hybrid's gaps of these glasses can miss those of real films by about 2 eV either way. Silica's is 9.9 eV against a measured 8.9 (Afanas'ev and Stesmans, 2000), and MgO's barriers on GaN are 2.3 eV for holes and 0.1 for electrons, against a measured 1.2 and 2.8 (Supardan and colleagues, 2019)."], "quench_ps": 13.8, "partly_crystallised": false, "density_g_cm3": 6.661, "optical_permittivity_zz": 4.071, "gap_ev": {"r2scan": 4.095, "hse06": 5.133, "dielectric_dependent_pbe0": 5.842, "dielectric_dependent_pbe0_with_vibrations": 5.684}, "cations": {"La": {"anions_around": 7.083, "median_bond_angstrom": 2.503}, "Ta": {"anions_around": 5.7, "median_bond_angstrom": 1.963}}, "largest_force_left_ev_angstrom": 0.03, "structure_from_learned_potential": {"lattice_angstrom": [[11.548, 0.0, 0.0], [0.0, 11.548, 0.0], [0.0, 0.0, 11.548]], "sites_fractional": [["O", 0.7712, 0.1863, 0.1423], ["La", 0.7461, 0.5062, 0.3981], ["O", 0.053, 0.3736, 0.9753], ["O", 0.9625, 0.8503, 0.1804], ["La", 0.6678, 0.2489, 0.8338], ["O", 0.2254, 0.4893, 0.7093], ["O", 0.5216, 0.8288, 0.691], ["O", 0.1119, 0.3069, 0.301], ["O", 0.1635, 0.6067, 0.5185], ["O", 0.7577, 0.6697, 0.5791], ["O", 0.2988, 0.3496, 0.9231], ["O", 0.9946, 0.9836, 0.9897], ["O", 0.6406, 0.4457, 0.9222], ["La", 0.6539, 0.8498, 0.2188], ["La", 0.697, 0.5462, 0.0877], ["La", 0.1901, 0.9916, 0.8816], ["O", 0.8184, 0.1689, 0.6349], ["Ta", 0.9082, 0.289, 0.5567], ["O", 0.6188, 0.6708, 0.3102], ["O", 0.4707, 0.2936, 0.7733], ["La", 0.9033, 0.7802, 0.9738], ["La", 0.3663, 0.7714, 0.0674], ["La", 0.4447, 0.5018, 0.9011], ["O", 0.9971, 0.8463, 0.7643], ["O", 0.9828, 0.8051, 0.517], ["O", 0.076, 0.2665, 0.5797], ["O", 0.8185, 0.9029, 0.3518], ["O", 0.5223, 0.8756, 0.0712], ["O", 0.1985, 0.9086, 0.0842], ["O", 0.142, 0.508, 0.153], ["Ta", 0.0103, 0.5092, 0.0479], ["La", 0.1221, 0.6646, 0.7681], ["O", 0.5894, 0.0515, 0.2858], ["La", 0.2354, 0.8136, 0.4516], ["O", 0.3205, 0.0061, 0.4934], ["O", 0.5316, 0.1412, 0.5054], ["La", 0.4577, 0.5255, 0.2873], ["Ta", 0.8626, 0.0915, 0.0452], ["O", 0.9214, 0.3721, 0.7042], ["O", 0.1193, 0.9822, 0.3207], ["O", 0.9493, 0.1627, 0.4343], ["O", 0.8521, 0.1728, 0.9093], ["Ta", 0.4438, 0.0159, 0.3701], ["Ta", 0.9467, 0.7969, 0.3576], ["O", 0.5166, 0.2011, 0.9858], ["O", 0.3349, 0.4108, 0.4924], ["Ta", 0.074, 0.9654, 0.1672], ["La", 0.0755, 0.5281, 0.3489], ["Ta", 0.3806, 0.2112, 0.8947], ["O", 0.91, 0.4729, 0.1793], ["O", 0.0796, 0.1229, 0.7847], ["Ta", 0.4004, 0.7472, 0.7748], ["O", 0.3733, 0.6576, 0.4531], ["La", 0.4672, 0.0214, 0.6559], ["La", 0.5651, 0.7196, 0.5169], ["O", 0.7815, 0.7664, 0.8026], ["La", 0.6181, 0.8781, 0.8961], ["O", 0.2701, 0.1373, 1.0], ["La", 0.782, 0.5253, 0.7673], ["La", 0.5483, 0.2301, 0.1886], ["O", 0.8655, 0.553, 0.9625], ["O", 0.8865, 0.6531, 0.3414], ["La", 0.9077, 0.0381, 0.755], ["O", 0.302, 0.6607, 0.8849], ["La", 0.1661, 0.1642, 0.4297], ["O", 0.7374, 0.739, 0.0698], ["La", 0.2201, 0.3064, 0.1277], ["La", 0.532, 0.3347, 0.5657], ["La", 0.9022, 0.2767, 0.2751], ["O", 0.3953, 0.3616, 0.1843], ["O", 0.8038, 0.922, 0.6167], ["O", 0.7592, 0.2889, 0.4453], ["O", 0.3663, 0.1434, 0.299], ["La", 0.1096, 0.3217, 0.7726], ["O", 0.6365, 0.4158, 0.2406], ["O", 0.3772, 0.8837, 0.8689], ["Ta", 0.867, 0.7728, 0.6549], ["O", 0.5669, 0.5035, 0.4711], ["O", 0.765, 0.967, 0.027], ["O", 0.9455, 0.6266, 0.6992], ["O", 0.5259, 0.6913, 0.8762], ["La", 0.7318, 0.0603, 0.4694], ["O", 0.6158, 0.0562, 0.7882], ["O", 0.4696, 0.5935, 0.0953], ["O", 0.5576, 0.9196, 0.4713], ["O", 0.4341, 0.5961, 0.677], ["O", 0.2709, 0.7742, 0.6671], ["O", 0.9333, 0.4202, 0.4476], ["O", 0.3902, 0.8799, 0.2994], ["Ta", 0.3057, 0.5453, 0.5724], ["O", 0.324, 0.1115, 0.7762], ["O", 0.6793, 0.3819, 0.682], ["O", 0.0648, 0.6501, 0.9739], ["O", 0.1031, 0.7393, 0.3217], ["O", 0.9972, 0.1187, 0.159]]}, "structure_after_r2scan": {"lattice_angstrom": [[11.543, 0.37, -0.032], [0.37, 11.708, -0.112], [-0.032, -0.112, 11.301]], "sites_fractional": [["O", 0.7763, 0.149, 0.1508], ["La", 0.7416, 0.5195, 0.402], ["O", 0.0735, 0.3606, 0.9765], ["O", 0.9616, 0.8467, 0.175], ["La", 0.6883, 0.2677, 0.8336], ["O", 0.2505, 0.487, 0.7205], ["O", 0.511, 0.8383, 0.692], ["O", 0.1035, 0.2969, 0.3077], ["O", 0.1621, 0.5928, 0.5272], ["O", 0.7473, 0.6805, 0.5679], ["O", 0.3259, 0.3451, 0.931], ["O", 0.0136, 0.9737, 0.9922], ["O", 0.6516, 0.4622, 0.8892], ["La", 0.6432, 0.8532, 0.2289], ["La", 0.6884, 0.5611, 0.0742], ["La", 0.2104, 0.0221, 0.91], ["O", 0.7954, 0.1791, 0.6499], ["Ta", 0.8947, 0.2992, 0.5825], ["O", 0.6091, 0.6777, 0.3054], ["O", 0.5012, 0.311, 0.7586], ["La", 0.907, 0.7707, 0.9718], ["La", 0.3752, 0.7702, 0.0649], ["La", 0.4383, 0.4963, 0.8805], ["O", 0.9796, 0.8351, 0.7675], ["O", 0.9745, 0.8073, 0.5183], ["O", 0.0711, 0.2846, 0.5845], ["O", 0.8131, 0.9055, 0.3476], ["O", 0.5202, 0.8821, 0.0682], ["O", 0.2131, 0.9137, 0.1032], ["O", 0.1501, 0.4934, 0.1657], ["Ta", 0.021, 0.495, 0.0512], ["La", 0.1223, 0.6589, 0.7616], ["O", 0.5603, 0.0505, 0.2766], ["La", 0.225, 0.8103, 0.4522], ["O", 0.304, 0.0, 0.5012], ["O", 0.4952, 0.1391, 0.499], ["La", 0.4533, 0.5287, 0.2836], ["Ta", 0.8756, 0.0807, 0.0357], ["O", 0.9245, 0.36, 0.7398], ["O", 0.0935, 0.9618, 0.3413], ["O", 0.9277, 0.1685, 0.4584], ["O", 0.8727, 0.1841, 0.9185], ["Ta", 0.4231, 0.0191, 0.3669], ["Ta", 0.9451, 0.7931, 0.3536], ["O", 0.5564, 0.2582, 0.9933], ["O", 0.3472, 0.4082, 0.4916], ["Ta", 0.0744, 0.9554, 0.1762], ["La", 0.0675, 0.5104, 0.3554], ["Ta", 0.4254, 0.2083, 0.8985], ["O", 0.9232, 0.4588, 0.1845], ["O", 0.0875, 0.1114, 0.7757], ["Ta", 0.3947, 0.7527, 0.7727], ["O", 0.3644, 0.6534, 0.448], ["La", 0.4416, 0.0302, 0.6572], ["La", 0.5504, 0.7306, 0.5109], ["O", 0.7735, 0.7491, 0.8], ["La", 0.6148, 0.8797, 0.8939], ["O", 0.3394, 0.1358, 0.0167], ["La", 0.7925, 0.5326, 0.7597], ["La", 0.5811, 0.2396, 0.2041], ["O", 0.8712, 0.5503, 0.9682], ["O", 0.8839, 0.6538, 0.3404], ["La", 0.9196, 0.0341, 0.7531], ["O", 0.2983, 0.6743, 0.8837], ["La", 0.1468, 0.1527, 0.4407], ["O", 0.735, 0.7546, 0.0663], ["La", 0.2438, 0.2909, 0.1501], ["La", 0.5493, 0.3274, 0.5435], ["La", 0.8945, 0.2695, 0.2789], ["O", 0.4075, 0.3492, 0.2264], ["O", 0.7896, 0.9274, 0.6317], ["O", 0.6945, 0.2491, 0.391], ["O", 0.3121, 0.1271, 0.3004], ["La", 0.142, 0.3085, 0.7744], ["O", 0.6521, 0.4344, 0.2258], ["O", 0.3593, 0.8959, 0.8597], ["Ta", 0.8569, 0.774, 0.6529], ["O", 0.559, 0.5064, 0.4659], ["O", 0.7901, 0.9722, 0.9557], ["O", 0.9464, 0.6244, 0.6823], ["O", 0.5172, 0.7055, 0.8852], ["La", 0.7197, 0.0584, 0.4662], ["O", 0.5464, 0.0879, 0.8297], ["O", 0.4671, 0.5843, 0.0854], ["O", 0.5551, 0.9234, 0.4664], ["O", 0.4398, 0.6048, 0.6769], ["O", 0.2626, 0.7688, 0.6615], ["O", 0.9114, 0.4024, 0.4467], ["O", 0.3869, 0.8742, 0.3053], ["Ta", 0.3137, 0.5425, 0.5718], ["O", 0.3152, 0.1543, 0.7773], ["O", 0.7438, 0.3994, 0.6036], ["O", 0.0708, 0.63, 0.9728], ["O", 0.1001, 0.7248, 0.3206], ["O", 0.0071, 0.1109, 0.1622]]}, "run_times": ["r²SCAN and HSE06 on the channel's crystal in our DFT code (4 atoms): 11 s on 16 vCPUs (Intel Xeon).", "melt, quench and vibrations of the glass with PET-MAD, 6 runs (95 atoms): 2,157 to 3,503 s each on 4 vCPUs (AMD EPYC).", "r²SCAN relaxation of the glass in our DFT code, 6 runs (95 atoms): 153 to 1,189 s each on 16 vCPUs (AMD EPYC, Intel Xeon).", "levels of the glass in our DFT code, once with HSE06 and twice with dielectric-dependent PBE0, 6 runs (95 atoms): 379 to 467 s each on 16 vCPUs (AMD EPYC, Intel Xeon).", "melt and quench of the insulator on the channel with PET-MAD, 10 runs (278 atoms): 1,157 to 1,548 s each on 16 vCPUs (AMD EPYC).", "r²SCAN relaxation of the stack in our DFT code, 10 runs (368 atoms): 582 to 1,525 s each on 16 vCPUs (Intel Xeon)."]}